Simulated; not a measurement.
{"formula": "LaSc2Pd4Zn", "space_group": "R-3m", "property": "Bader charges", "method": {"name": "r²SCAN, with Bader's analysis of the density", "program": "our DFT code", "known_error": "In our tests on over 100 crystals, our DFT code's and VASP's mean charges of an element differed by 0.01 e in the median, and by about 0.3 e at most, in perchlorates, where our DFT code's match a calculation with all the electrons."}, "notes": ["Sites are numbered by element in the order of the structure's list, and are given only where an element's atoms differ by 0.05 e or more.", "A Bader charge is not an oxidation state: in a salt it's usually smaller, and in an alloy it also counts how the atoms share the space.", "Our own script averages the atoms' charges, and gives any maximum of the density on a bond between two like atoms of a non-metal or metalloid to those atoms.", "Electrons between the atoms, as in an electride, count as an atom's unless the density has a maximum there."], "structure": {"cell": {"a": 4.492, "c": 26.786}, "sites": [["La", "3a", 0, 0, 0], ["Sc", "6c", 0, 0, 0.2331], ["Pd", "6c", 0, 0, 0.1322], ["Pd", "6c", 0, 0, 0.4023], ["Zn", "3b", 0, 0, 0.5]], "relaxed_in": "r²SCAN", "starting_structure": "a calculated one from the Alexandria database"}, "values": {"mean_charges_e": {"La": 1.53, "Sc": 1.58, "Pd": -1.23, "Zn": 0.23}, "charges_of_unlike_sites_e": {"Pd1": -1.0, "Pd2": -1.46}, "mean_basin_volumes_Å3": {"La": 23.6, "Sc": 11.1, "Pd": 24.4, "Zn": 13.0}}, "ground_state": {"method": "r²SCAN", "program": "our DFT code", "energy_above_hull_meV_per_atom": 72, "magnetic_order": "none"}, "run_times": {"this_property": ["Our DFT code, r²SCAN single point with Bader charges (8 atoms, 722 k-points): 23 s on 4 vCPUs (AMD EPYC)."]}}